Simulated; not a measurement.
{"formula": "Ca2LaCu2GaO7", "space_group": "Ima2", "property": "magnetic ground state among collinear orders", "method": {"name": "r²SCAN+U (U = 3 eV on Cu)", "program": "dft", "known_error": "It can choose the wrong order, or give one to a crystal that really has none, and on three antiferromagnets of divalent Cu in our tests, r²SCAN with a U made the strongest coupling 1.3 to 1.9 times the measured one. Its competing phases and elements may have used any of our builds. Put on one zero, their energies agreed within 0.13 meV per atom in nine of ten, but about one magnetic run in fifty ended in another state."}, "notes": ["The moments are spins alone, and a site's is that within a sphere whose radius is about 0.4 of its atom's shortest bond.", "In our tests on ten oxides and oxychlorides of divalent Cu, the gap in r²SCAN with a U missed measured ones by 0.4 eV on average, and was from 1.0 too narrow to 0.4 too wide."], "caution": "Some of these results are doubtful; see the notes after them.", "structure": {"cell": {"a": 22.052, "b": 5.575, "c": 5.425}, "sites": [["Ca", "8c", 0.1545, 0.0392, 0], ["La", "4a", 0, 0, 0.0233], ["Cu", "8c", 0.0831, 0.5036, 0.022], ["Ga", "4b", 0.25, 0.5724, 0.9831], ["O", "4b", 0.25, 0.6191, 0.6341], ["O", "8c", 0.0707, 0.2423, 0.268], ["O", "8c", 0.0752, 0.7423, 0.2807], ["O", "8c", 0.1798, 0.07, 0.5754]], "relaxed_in": "r²SCAN+U (U = 3 eV on Cu)", "starting_structure": "a calculated one from the Alexandria database"}, "values": {"magnetic_order": "antiferromagnetic", "kind_of_order_is_decided_in_this_method": true, "net_moment_μB_per_formula_unit": 0.0, "site_moments_μB": {"Cu": [0.6, -0.6]}, "list_of_orders": [{"order": "spins opposed in all of the Cu–Cu pairs at 3.71 Å, all at 3.86 Å, all at 3.93 Å and all at 7.32 Å", "energy_meV_per_magnetic_atom": -163}, {"order": "the ground state's order (spins opposed in all of the Cu–Cu pairs at 3.71 Å, all at 3.86 Å, all at 3.93 Å and none at 7.32 Å)", "energy_meV_per_magnetic_atom": -163}, {"order": "spins opposed in none of the Cu–Cu pairs at 3.71 Å, all at 3.86 Å, all at 3.93 Å and all at 7.32 Å", "energy_meV_per_magnetic_atom": -161}, {"order": "spins opposed in none of the Cu–Cu pairs at 3.71 Å, all at 3.86 Å, all at 3.93 Å and none at 7.32 Å", "energy_meV_per_magnetic_atom": -161}, {"order": "parallel spins", "energy_meV_per_magnetic_atom": 0}]}, "ground_state": {"method": "r²SCAN+U", "program": "dft", "energy_above_hull_meV_per_atom": 48}, "notes_on_the_results": {"notes": ["By their coarse meshes of k-points, the list's energies can be several meV off.", "Another structure of this formula, one from the Materials Project in space group P1, lies 8 meV per atom below the crystal.", "Spins are opposed in all of the Cu–Cu pairs at 3.66 Å and in all at 3.86 Å. The pairs that O bridges at over 140° are Cu–O–Cu at 3.86 Å (169°) and 3.92 Å (164°), all opposed.", "This is the lowest state found from 14 collinear starts. The list's distances and energies, per Cu, are from rougher runs with fewer k-points, on the structure relaxed from parallel spins. With the two compared states relaxed and with the full k-points, this state lies 164 meV per Cu below parallel spins. The list leaves out further states, from −113 up. In the list, the state at 0 is a metal.", "The electrons with a U may settle in several states, and this is the lowest that a search found in this cell."]}}